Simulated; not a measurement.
{"formula": "Cs2ZnS2", "space_group": "Ibam", "property": "relaxed structure and formation energy", "method": {"name": "r²SCAN+rVV10", "program": "dft"}, "notes": ["A learned potential took the relaxation's first steps, and DFT finished it. No distortion of lower symmetry was looked for, except any that an order of spins or orbitals brings, so the crystal may be unstable against one.", "The hull is built from a list of measured and predicted phases of these elements, in the same method. Most of those were relaxed by a learned potential and then loosely by DFT, which in a few left the potential's cell as it was.", "The formation energy is relative to bcc Cs, hcp Zn and orthorhombic S₈.", "Our list of phases has no other structure of this formula, so none was compared.", "The gap in r²SCAN+rVV10 is typically 20 to 30% too narrow, by our tests."], "structure": {"cell": {"a": 7.167, "b": 13.793, "c": 6.344}, "sites": [["Cs", "8j", 0.166, 0.3507, 0], ["Zn", "4a", 0, 0, 0.25], ["S", "8j", 0.1719, 0.0928, 0]], "relaxed_in": "r²SCAN+rVV10", "before_relaxation": {"source": "a calculated one, made by putting other elements into a structure from the Materials Project or the Crystallography Open Database and relaxing it with the learned potential PET-OMat", "space_group": "Ibam", "cell": {"a": 7.359, "b": 14.057, "c": 6.465}, "sites": [["Cs", "8j", 0.1726, 0.3529, 0], ["Zn", "4a", 0, 0, 0.25], ["S", "8j", 0.1693, 0.0921, 0]]}}, "values": {"formation_energy_eV_per_atom": -1.29, "energy_above_hull_meV_per_atom": 0, "cohesive_energy_eV_per_atom": 3.17, "band_gap_eV": 3.23, "gap_is_direct": false, "least_direct_gap_eV": 3.33, "density_g_per_cm3": 4.19, "volume_Å3_per_atom": 31.36, "magnetic_order": "none", "dimensions_of_bonding": 3, "is_polar": false, "nearest_neighbours_Å": {"Zn–S": 2.38, "Cs–S": 3.47}, "neighbours": {"Cs": "6 S at 3.47 to 3.71 Å and 2 Zn at 3.53 Å", "Zn": "4 S at 2.38 Å [ZnS₄ tetrahedron, angles 96 to 118°]", "S": "2 Zn at 2.38 Å (84° apart) and 6 Cs at 3.47 to 3.71 Å"}, "shortest_distances_of_other_pairs_Å": {"Zn–Zn": 3.17, "Cs–Cs": 3.97}, "lowest_mixture_of_other_formulas": [{"formula": "Cs4ZnS3", "space_group": "P2_1/c", "share_of_atoms": 0.64, "formation_energy_eV_per_atom": -1.28, "structure_is_by_analogy": true}, {"formula": "Cs2Zn3S4", "space_group": "Ibam", "share_of_atoms": 0.36, "formation_energy_eV_per_atom": -1.189, "structure_is_from": "the Materials Project"}], "energy_above_that_mixture_meV_per_atom": -43}, "notes_on_the_results": {"notes": ["Through its 4 S, Zn shares edges with 2 Zn. That count leaves out Cs.", "The relaxed crystal is itself among the listed phases, one built by analogy with a form of K₂ZnS₂.", "No moments survive from a start with parallel spins.", "The band gap is indirect, from a point near k = (0, 1, 0.27) to Γ. The least direct gap lies at Γ. Here k is in the reciprocal axes of the conventional cell."], "on_the_method": {"known_error": "On compounds with a large volume per atom in our tests, it missed measured formation enthalpies by 0.06 eV per atom and volumes by 1.7% on average. Its competing phases and elements may have used any of our builds. Put on one zero, their energies agreed within 0.13 meV per atom in nine of ten, but about one magnetic run in fifty ended in another state."}}, "run_times": {"relaxation_and_ground_state": ["The learned potential PET-MAD, first guess at the structure, which DFT may not use (10 atoms): 11 s on 4 vCPUs (AMD EPYC).", "r²SCAN+rVV10 single point, 2 runs (10 atoms): 16 s (32 k-points, spin-polarised) and 18 s (128 k-points) on 4 vCPUs (Intel Xeon).", "r²SCAN+rVV10 relaxation (10 atoms, 32 k-points, 5 steps): 21 s on 4 vCPUs (Intel Xeon).", "r²SCAN+rVV10 single point with band energies (10 atoms, 32 k-points, bands at 61 k-points): 12 s on 16 vCPUs (Intel Xeon).", "r²SCAN+rVV10 single point with band energies, 2 runs (10 atoms, 32 k-points): 10 s (bands at 10 k-points) and 18 s (bands at 11 k-points) on 4 vCPUs (Intel Xeon).", "Together these used 9.5 vCPU-minutes."]}}